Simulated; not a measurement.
{"material": "amorphous SiO₂/largely crystalline HfO₂ with an oxide layer of 75% Zr and 25% P", "family": "dipole layers between amorphous silica and largely crystalline hafnia", "design": {"dopant": "P", "codopant": "Zr", "share": 75}, "added_cations_1e14_per_cm2": {"P": 1.81, "Zr": 5.44}, "method": "Learned potentials made this structure. NEP89 quenched the two films, and PET-MAD relaxed them, and then, with every mass set to 25 u, melted the middle of the stack at 5000 K, held it at 3200 K for 4.5 ps, cooled it to 1400 K in 9 ps and then to 100 K, and relaxed it. r²SCAN at 500 eV (PAW, Γ point, dipole correction) then relaxed it for up to 12 steps, towards 0.12 eV/Å. Atoms tagged 0 stayed where the potentials put them, and those tagged 2 moved as one body. The undoped stacks' and crystalline oxides' values were calculated beforehand in the DFT code, with the same PAW files. A threshold shift is the vacuum step of a blank, which is the same stack with a layer of HfO₂, less this stack's. In trials with P alone, no chain of bonds joined the silica to the hafnia in 3 of 16 cells. The shift of such a cell is that of two separate faces with the oxide between them, and not of a bonded gate stack.", "check_against_measurements": "This method missed its check: for six elements, differences between mean shifts were 0.32 V off, where 0.25 was allowed and predicting no change gives 0.44. That supports a large change's direction, and not its size. The other quantities are unchecked. No measured shift was compared for P. No measured shift was compared for Zr.", "limits": "There is no silicon channel, gate metal or fixed charge, and the layer was put at the interface by hand. The potentials have no explicit long-range electrostatics. PET-MAD's energies favour large dipoles more than r²SCAN's do, so it probably exaggerates differences between layers. The slab's free faces can set its gap. The melt's height is fixed by an assumed volume for each oxide, which the added thickness mostly repeats.", "note": "This is one small glass. Its step scatters from glass to glass by 0.6 to 1.2 V, depending on the layer, so only the mean of many is a prediction. A state's shares are as the DFT code divides it among the atoms, and another division would give other shares.", "zero_of_the_shifts": "The blank only adds HfO₂ to HfO₂, which should shift nothing, yet its vacuum step lies 0.26 ± 0.05 V from that of the stack with no layer, for an unknown cause. So the zero of these shifts is unsure by about that much, and those from the blank were mostly more negative than the measured ones. This layer's mean shift is negative from the blank and positive from the stack with no layer, so the calculation doesn't show which way it moves a threshold.", "threshold_shift_of_all_cells_V": {"mean": -0.114, "standard_error": 0.075, "cells": 125, "mean_from_the_stack_with_no_layer": 0.138}, "r2SCAN": {"vacuum_step_hafnia_less_silica_eV": -0.582, "slab_gap_eV": 4.186, "highest_filled_state_shares": {"O": 0.95, "Si": 0.0, "Hf": 0.04, "P": 0.0, "Zr": 0.01}, "lowest_empty_state_shares": {"O": 0.39, "Si": 0.0, "Hf": 0.37, "P": 0.0, "Zr": 0.23}, "threshold_shift_V": -1.195, "largest_force_left_eV_per_angstrom": 0.096, "dopants": {"P": {"effective_coordination_number": 3.93, "oxygen_bond_angstrom": 1.533, "share_of_its_oxygens_on_Si": 0.38, "share_of_its_oxygens_on_Hf": 0.38}, "Zr": {"effective_coordination_number": 4.69, "oxygen_bond_angstrom": 2.046, "share_of_its_oxygens_on_Si": 0.29, "share_of_its_oxygens_on_Hf": 0.58}}, "Si_O_Si_bridges": 43, "oxygens_on_one_Si": 10, "O_O_bonds": 0}, "structure_from_the_learned_potentials": {"cell_angstrom": [10.5, 10.5, 30.0], "elements": "O O Si O Si Si Si O O O O Si O O O O O O O Si O Si O Si O Si Si O O Si O Si O O O O O Si O O Si O Si Si O O Si O O O O Si Si O O O Si O Si O O O O O O O O Si O Si Si O O O O O Hf O O Hf Hf Hf O O Hf O O O O O Hf O O Hf Hf Hf Hf O O O O O Hf O Hf O O O Hf O O O O O O O Hf Hf Hf Hf Hf O Hf Hf O O O O O O Hf O O Hf O O O Hf O O Hf O O O O O P Zr O O O O O O Zr O O O Zr P O Zr O O Zr O O Zr O", "tags": "1010111001001001011010101001001001000011101110100000010011100111011000101121211111112112222112121211112112212112222211111121211111112111122111111111111111111111111111111", "positions_angstrom": [[3.636, 1.537, 10.184], [4.858, 1.587, 7.726], [4.935, 6.776, 9.609], [4.294, 5.002, 6.804], [0.182, 3.032, 12.001], [3.12, 2.228, 11.602], [2.234, 7.294, 13.371], [9.667, 4.363, 6.209], [8.791, 8.791, 8.352], [1.609, 2.708, 11.321], [9.619, 6.216, 7.872], [8.195, 3.984, 6.83], [4.163, 5.716, 10.529], [8.882, 0.385, 5.257], [7.023, 5.058, 6.473], [9.635, 3.213, 10.718], [2.601, 3.229, 5.993], [3.134, 1.072, 12.762], [7.436, 4.694, 10.661], [2.325, 1.642, 6.094], [9.81, 9.232, 19.627], [7.65, 1.052, 6.103], [2.586, 8.817, 12.871], [9.894, 7.629, 8.608], [4.781, 9.819, 12.044], [5.708, 5.776, 7.061], [1.197, 8.036, 6.333], [6.891, 9.379, 16.344], [0.794, 8.129, 7.93], [0.125, 5.529, 6.778], [5.738, 7.82, 10.556], [8.999, 10.402, 8.358], [2.305, 1.253, 7.697], [3.269, 6.117, 12.892], [0.942, 1.291, 5.351], [7.701, 0.554, 7.655], [5.988, 5.991, 8.649], [3.509, 1.893, 8.603], [6.725, 10.16, 10.379], [7.012, 8.77, 12.745], [4.31, 5.179, 12.059], [0.524, 9.231, 5.48], [6.065, 9.082, 11.496], [3.636, 10.057, 13.16], [9.486, 8.796, 12.322], [8.339, 3.732, 8.426], [8.43, 8.992, 13.571], [3.242, 3.494, 8.613], [4.696, 9.592, 7.169], [5.389, 7.23, 6.4], [7.774, 2.646, 6.05], [4.857, 0.524, 6.468], [4.173, 8.086, 7.077], [8.698, 6.217, 12.362], [3.883, 7.493, 8.571], [3.593, 0.827, 5.484], [8.238, 3.491, 9.982], [4.149, 9.94, 14.704], [9.897, 7.315, 11.842], [1.544, 5.079, 7.438], [6.196, 0.616, 5.57], [9.019, 0.438, 9.924], [3.976, 3.569, 12.051], [10.058, 7.315, 10.223], [0.556, 6.672, 5.712], [7.23, 2.148, 10.007], [0.246, 4.342, 12.929], [10.387, 0.167, 5.837], [2.803, 8.039, 6.216], [2.924, 4.26, 7.208], [7.415, 5.074, 12.233], [10.269, 0.291, 7.448], [4.888, 2.741, 21.545], [3.516, 8.506, 19.957], [6.016, 4.472, 22.919], [1.713, 9.833, 18.058], [1.741, 6.218, 23.896], [4.921, 6.311, 21.379], [2.996, 4.135, 16.38], [0.945, 6.233, 20.526], [7.371, 7.384, 16.176], [5.18, 9.725, 19.3], [5.474, 7.375, 15.364], [8.329, 7.908, 21.879], [9.426, 0.969, 23.674], [8.438, 1.014, 21.885], [0.735, 0.751, 20.356], [6.014, 0.971, 22.926], [8.212, 2.719, 24.02], [3.071, 7.97, 23.857], [6.904, 6.224, 22.301], [9.196, 3.328, 15.394], [9.098, 1.15, 18.025], [1.741, 9.715, 23.899], [3.958, 8.009, 22.02], [6.905, 2.72, 22.301], [1.39, 2.704, 20.058], [8.21, 6.213, 24.016], [6.997, 2.841, 20.193], [0.82, 4.028, 18.203], [8.261, 3.878, 17.838], [9.85, 2.844, 19.927], [9.428, 4.47, 23.661], [8.554, 7.443, 17.748], [7.052, 4.039, 16.21], [3.067, 0.967, 23.847], [10.49, 2.711, 22.957], [5.24, 3.389, 17.424], [6.904, 9.721, 22.304], [8.412, 4.382, 21.916], [2.586, 6.314, 22.082], [8.21, 9.715, 24.026], [10.489, 6.217, 22.96], [10.488, 9.715, 22.969], [6.014, 7.971, 22.928], [0.701, 4.464, 24.733], [3.877, 4.579, 21.844], [4.03, 0.941, 22.119], [5.23, 6.146, 18.854], [8.447, 4.359, 19.798], [5.108, 2.521, 19.373], [2.343, 7.346, 14.997], [9.426, 7.97, 23.669], [8.28, 7.846, 19.603], [3.069, 4.471, 23.845], [4.247, 9.8, 17.335], [4.126, 0.868, 20.036], [0.926, 8.004, 21.237], [8.525, 10.419, 14.288], [3.722, 6.621, 17.525], [2.482, 0.871, 17.19], [5.067, 9.682, 21.486], [0.701, 0.97, 24.743], [9.168, 0.607, 19.899], [6.131, 7.969, 18.986], [9.549, 6.057, 19.993], [1.397, 6.819, 18.735], [1.74, 2.716, 23.894], [0.7, 7.964, 24.741], [7.085, 5.935, 20.179], [1.528, 9.391, 19.996], [1.997, 4.489, 20.701], [2.433, 2.431, 21.941], [2.587, 9.822, 22.019], [0.716, 6.939, 12.762], [7.797, 5.55, 15.192], [4.285, 3.392, 16.161], [5.844, 0.436, 16.257], [5.94, 0.941, 18.242], [5.184, 4.014, 15.114], [0.922, 1.634, 16.364], [10.199, 1.838, 12.958], [4.0, 1.87, 15.962], [8.681, 7.814, 14.641], [9.651, 5.228, 14.349], [5.869, 5.47, 12.54], [0.335, 5.608, 15.837], [6.406, 5.728, 17.346], [3.919, 8.092, 16.07], [7.679, 0.833, 10.667], [7.736, 1.072, 12.129], [1.732, 5.577, 17.226], [7.309, 9.856, 20.205], [2.724, 2.221, 18.614], [8.49, 1.868, 13.952], [7.955, 3.859, 13.148], [6.96, 1.998, 15.499], [9.997, 2.714, 17.245], [4.469, 4.448, 19.708]]}, "structure_after_r2SCAN": {"cell_angstrom": [10.5, 10.5, 30.0], "elements": "O O Si O Si Si Si O O O O Si O O O O O O O Si O Si O Si O Si Si O O Si O Si O O O O O Si O O Si O Si Si O O Si O O O O Si Si O O O Si O Si O O O O O O O O Si O Si Si O O O O O Hf O O Hf Hf Hf O O Hf O O O O O Hf O O Hf Hf Hf Hf O O O O O Hf O Hf O O O Hf O O O O O O O Hf Hf Hf Hf Hf O Hf Hf O O O O O O Hf O O Hf O O O Hf O O Hf O O O O O P Zr O O O O O O Zr O O O Zr P O Zr O O Zr O O Zr O", "tags": "1010111001001001011010101001001001000011101110100000010011100111011000101121211111112112222112121211112112212112222211111121211111112111122111111111111111111111111111111", "positions_angstrom": [[3.553, 1.51, 10.167], [4.858, 1.587, 7.726], [4.896, 6.726, 9.601], [4.294, 5.002, 6.804], [0.031, 2.988, 11.975], [2.951, 2.194, 11.547], [2.008, 7.241, 13.223], [9.667, 4.363, 6.209], [8.791, 8.791, 8.352], [1.449, 2.688, 11.251], [9.619, 6.216, 7.872], [8.195, 3.984, 6.83], [4.068, 5.655, 10.452], [8.882, 0.385, 5.257], [7.023, 5.058, 6.473], [9.481, 3.183, 10.705], [2.601, 3.229, 5.993], [2.916, 1.0, 12.657], [7.212, 4.601, 10.596], [2.325, 1.642, 6.094], [9.401, 9.134, 19.416], [7.65, 1.052, 6.103], [2.371, 8.742, 12.663], [9.894, 7.629, 8.608], [4.578, 9.774, 11.874], [5.708, 5.776, 7.061], [1.197, 8.036, 6.333], [6.499, 9.293, 16.056], [0.794, 8.129, 7.93], [0.125, 5.529, 6.778], [5.684, 7.736, 10.582], [8.999, 10.402, 8.358], [2.305, 1.253, 7.697], [3.039, 6.06, 12.757], [0.942, 1.291, 5.351], [7.701, 0.554, 7.655], [5.988, 5.991, 8.649], [3.509, 1.893, 8.603], [6.634, 10.09, 10.319], [6.796, 8.823, 12.764], [4.133, 5.127, 11.995], [0.524, 9.231, 5.48], [5.923, 9.06, 11.452], [3.417, 9.974, 12.986], [9.248, 8.738, 12.237], [8.339, 3.732, 8.426], [8.252, 8.95, 13.534], [3.242, 3.494, 8.613], [4.696, 9.592, 7.169], [5.389, 7.23, 6.4], [7.774, 2.646, 6.05], [4.857, 0.524, 6.468], [4.173, 8.086, 7.077], [8.48, 6.155, 12.249], [3.883, 7.493, 8.571], [3.593, 0.827, 5.484], [8.099, 3.44, 9.957], [3.919, 9.84, 14.523], [9.68, 7.259, 11.786], [1.544, 5.079, 7.438], [6.196, 0.616, 5.57], [8.951, 0.407, 9.931], [3.808, 3.522, 11.998], [9.985, 7.284, 10.197], [0.556, 6.672, 5.712], [7.122, 2.075, 9.927], [0.062, 4.29, 12.912], [10.387, 0.167, 5.837], [2.803, 8.039, 6.216], [2.924, 4.26, 7.208], [7.206, 5.0, 12.162], [10.269, 0.291, 7.448], [4.462, 2.65, 21.328], [3.112, 8.423, 19.737], [5.595, 4.378, 22.695], [1.327, 9.745, 17.83], [1.32, 6.124, 23.672], [4.505, 6.224, 21.137], [2.636, 4.054, 16.146], [0.512, 6.131, 20.375], [7.018, 7.296, 15.98], [4.769, 9.632, 19.09], [5.13, 7.213, 15.154], [7.908, 7.8, 21.653], [9.005, 0.876, 23.45], [8.02, 0.934, 21.66], [0.328, 0.653, 20.112], [5.593, 0.878, 22.703], [7.791, 2.626, 23.797], [2.65, 7.876, 23.634], [6.483, 6.13, 22.077], [8.908, 3.299, 15.284], [8.683, 1.052, 17.82], [1.32, 9.622, 23.676], [3.53, 7.92, 21.797], [6.483, 2.627, 22.078], [1.009, 2.607, 19.844], [7.789, 6.12, 23.792], [6.584, 2.756, 19.981], [0.5, 3.935, 18.039], [7.858, 3.786, 17.639], [9.46, 2.768, 19.664], [9.007, 4.376, 23.437], [8.18, 7.354, 17.551], [6.7, 3.964, 15.991], [2.646, 0.874, 23.623], [10.068, 2.618, 22.734], [4.866, 3.284, 17.199], [6.483, 9.628, 22.08], [7.991, 4.288, 21.694], [2.178, 6.219, 21.874], [7.788, 9.622, 23.803], [10.068, 6.123, 22.736], [10.067, 9.622, 22.745], [5.592, 7.878, 22.704], [0.28, 4.371, 24.51], [3.467, 4.492, 21.628], [3.609, 0.842, 21.904], [4.861, 6.046, 18.653], [8.032, 4.271, 19.59], [4.692, 2.417, 19.148], [2.065, 7.34, 14.833], [9.005, 7.876, 23.446], [7.875, 7.759, 19.393], [2.648, 4.378, 23.622], [3.87, 9.742, 17.129], [3.728, 0.767, 19.825], [0.528, 7.913, 21.057], [8.444, 10.355, 14.262], [3.357, 6.536, 17.34], [2.099, 0.774, 16.973], [4.653, 9.584, 21.273], [0.28, 0.876, 24.519], [8.765, 0.514, 19.686], [5.732, 7.888, 18.731], [9.132, 5.966, 19.779], [1.041, 6.741, 18.616], [1.319, 2.623, 23.67], [0.279, 7.87, 24.517], [6.666, 5.839, 19.955], [1.102, 9.267, 19.761], [1.588, 4.39, 20.514], [2.011, 2.318, 21.718], [2.17, 9.732, 21.8], [0.483, 6.874, 12.691], [7.479, 5.481, 15.0], [3.917, 3.299, 15.935], [5.491, 0.382, 16.042], [5.56, 0.851, 18.039], [4.832, 3.905, 14.89], [0.526, 1.571, 16.21], [10.052, 1.771, 12.894], [3.626, 1.778, 15.727], [8.461, 7.717, 14.542], [9.391, 5.191, 14.265], [5.677, 5.422, 12.495], [0.031, 5.631, 15.743], [6.032, 5.63, 17.136], [3.636, 8.014, 15.905], [7.573, 0.774, 10.617], [7.586, 1.008, 12.076], [1.426, 5.5, 17.112], [6.903, 9.76, 19.997], [2.361, 2.118, 18.4], [8.339, 1.784, 13.896], [7.758, 3.777, 13.043], [6.66, 1.904, 15.29], [9.625, 2.639, 17.139], [4.055, 4.352, 19.472]]}, "run_times": ["melt and quench of 2 cells with the learned potential PET-MAD, 64 runs (169 atoms): 2,249 to 5,240 s each on 4 vCPUs (AMD EPYC, Intel Xeon).", "r²SCAN relaxation, 126 runs (169 atoms): 118 to 813 s each on 16 vCPUs (AMD EPYC, Intel Xeon).", "HSE06 single point, 3 runs (169 atoms): 500 to 731 s each on 16 vCPUs (AMD EPYC)."]}